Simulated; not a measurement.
{"step": "Ru(chd)(CO)* → Ru(CO)* + chd*", "abbreviations": {"chd": "1,3-cyclohexadiene, C6H8"}, "face": "Ru(0001)", "about": "Part of a network of reactions for the thermal atomic layer deposition of Ru on itself. The slab was cut from the crystal at rev-vdW-DF2's lattice (a = 2.711, c = 4.276 Å), and is 6.4 Å thick, with its lowest 50% of atoms held. In rev-vdW-DF2's tests of this slab with Cl, CO and an adatom, a finer k-mesh than the energies' moved an energy of adsorption by up to 0.01 eV (0.5%), a wider cell (where the site was the same) by 0.01 eV (0.6%), and more held layers by 0.07 eV (3.3%), where the percentages are of those energies' mean size.", "method": "Plane-wave PAW DFT in our DFT code. rev-vdW-DF2 made the structures and vibrations, from starts that learned potentials proposed, and r²SCAN+rVV10, optB88-vdW and RPBE are single points on those structures. optB88-vdW is close kin to rev-vdW-DF2, so their agreement shows little, and RPBE has no dispersion, so it binds large fragments too weakly. A star marks what is adsorbed. Each fragment is alone in its cell on a clean face, where a film that grows is crowded and rough. Energies are electronic, with no zero-point energy unless they say so. The slab is Ru64, with its lowest 32 atoms held, in a cell of 1.02 nm² by 25 Å, with a dipole correction. Its k-mesh is 2×2 shifted for structures and 3×3 shifted for energies, which are extrapolated from a Gaussian smearing of 0.2 eV. Each energy had a search for lower electronic states. rev-vdW-DF2's also tested for a magnet, and the other methods have spin only where it found one. Wavenumbers are with the slab held still, so by the reduced mass the stretch of a bond to one of its atoms is too low, by up to about half where that atom is much the lighter. Reactants and products are each at their lowest found, and apart, from runs that aren't among those timed here. Atoms count as bonded within 1.22 times the sum of their covalent radii plus 0.1 Å, and hollows of different stacking aren't told apart.", "search": "The learned potential PET-MAD began 64 scans, and refined the lowest. Another learned potential climbed from 32 copies of the lowest tops. DFT tried 2 of the lowest paths, and a lower one may exist. Moves between sites and conformers are taken to be faster than the step. One calculator jumped between all these structures, which is the likely cause of any warning on its trajectory's energy.", "known_errors": ["Against 15 barriers of small molecules on Ru, Rh, Ir and NiAl, derived from measurements (three are those of functionals that match molecular beams, one of them RPBE), the mean absolute error was 0.41 eV (46% of the mean size) in rev-vdW-DF2, 0.50 (55%) in r²SCAN+rVV10, 0.35 (39%) in optB88-vdW and 0.16 (18%) in RPBE. On average rev-vdW-DF2 put the 7 from the gas 0.56 eV (77%) too low, the 5 splittings on the surface 0.29 eV (31%) too low and the 3 recombinations 0.28 eV (22%) too high. In rev-vdW-DF2, 29 differences between them of over 0.2 eV (0.87 on average) were 58% off, and 86% had the right sign. So rev-vdW-DF2 missed our pass mark (0.2 eV and 25%, with differences under 50% off and 85% right in sign). RPBE met it. Trends between faces are barely tested. No measured case had a halogen, a precursor or a large ligand, or was on Mo or a silicide.", "In all 26 whole reactions that were checked against tabulated enthalpies (of metal halides, carbonyls and RuO₄), all four methods put the way from the gaseous precursor to the film too far uphill, by a mean 1.6 to 1.9 eV a molecule (47% to 57% of the mean size). Their spread doesn't show this error, and how it's shared among the steps is unknown.", "A random 162 steps were searched again on PET-MAD alone, about three times as hard and from another seed. In rev-vdW-DF2 its top was over 0.1 eV lower (about 14% of a typical barrier) in 24, and that much higher in 11. Only 10 of the lower ones were converged saddles that lead to the products, and those were at most 0.5 eV lower.", "As a test of the program alone, VASP made r²SCAN+rVV10 single points on the same structures for 1099 steps of smaller fragments without spin. Its barriers differed from our DFT code's by a mean 0.004 eV (0.6% of their mean size), and by at most 0.03."], "outcome": "The top is a saddle that was converged on DFT's forces, with a negative curvature along its mode. DFT relaxations from its two sides gave the structures before and after it. Those could stop at 0.05 eV/Å, so either may be a shelf and no true minimum. It's the highest point of a path of several stages, not all of which DFT followed.", "top_above_the_reactants_eV": {"rev-vdW-DF2": 0.77, "r²SCAN+rVV10": 0.84, "optB88-vdW": 0.76, "RPBE": 0.84, "range": "0.08 eV, 10% of their mean size (0.08 eV without RPBE)"}, "reaction_energy_eV": {"rev-vdW-DF2": 0.1, "r²SCAN+rVV10": 0.14, "optB88-vdW": 0.07, "RPBE": -0.1, "range": "0.24 eV, 234% of their mean size (0.07 eV without RPBE)", "signs": "differ, but only by RPBE's"}, "rates": {"about": "By transition-state theory, at kT/h over the highest in free energy of the top and the two sides, with no tunnelling, diffusion or count of equivalent paths. Where two fragments meet, a constant is per site, and is to be multiplied by both coverages. The adsorbate's atoms vibrate harmonically on a rigid slab, with imaginary modes and those under 50 cm⁻¹ raised to that, which understates the entropy of what is loosely bound.", "°C": [200, 300, 400], "forward": {"rev-vdW-DF2_zero_point_change_to_the_top_eV": -0.01, "rev-vdW-DF2_prefactor_over_the_top_at_300_°C_per_s": "7.2e+12", "log10_rate_constant_per_s": {"rev-vdW-DF2": [4.7, 6.2, 7.2], "r²SCAN+rVV10": [3.9, 5.5, 6.6], "optB88-vdW": [4.8, 6.2, 7.2], "RPBE": [3.9, 5.5, 6.6], "range": [0.9, 0.7, 0.6], "range_without_RPBE": [0.9, 0.7, 0.6]}}, "backward": {"rev-vdW-DF2_zero_point_change_to_the_top_eV": -0.05, "rev-vdW-DF2_prefactor_over_the_top_at_300_°C_per_s": "1.5e+12", "log10_rate_constant_per_s": {"rev-vdW-DF2": [5.6, 6.7, 7.6], "r²SCAN+rVV10": [5.2, 6.4, 7.3], "optB88-vdW": [5.3, 6.5, 7.4], "RPBE": [2.7, 4.3, 5.5], "range": [2.9, 2.4, 2.1], "range_without_RPBE": [0.4, 0.3, 0.3]}}}, "in_rev-vdW-DF2": {"apart": {"Ru(chd)(CO)*": "Ru to 4 Ru; C to 3 Ru (×2); H to 1 Ru; C to 1 Ru (×2); O to 1 Ru", "Ru(CO)*": "Ru to 3 Ru; C to 1 Ru", "chd*": "C to 1 Ru (×3); C to 2 Ru; H to 1 Ru"}, "along_the_path": {"before": {"eV_against_the_top_on_the_structures_mesh": -0.75, "parting_Ru1–C6_Å": 2.12, "bonded": "Ru to 4 Ru; C to 3 Ru (×2); H to 1 Ru; C to 1 Ru (×2); O to 1 Ru"}, "top": {"eV_against_the_top_on_the_structures_mesh": 0.0, "parting_Ru1–C6_Å": 2.84, "bonded": "Ru to 3 Ru; C to 2 Ru; C to 1 Ru (×3); H to 1 Ru; C to 3 Ru; O to 1 Ru"}, "after": {"eV_against_the_top_on_the_structures_mesh": -0.09, "parting_Ru1–C6_Å": 3.25, "bonded": "Ru to 3 Ru; C to 2 Ru (×2); C to 1 Ru (×3); H to 1 Ru; O to 1 Ru"}}, "at_the_top": {"bonds_to_the_slab_Å": {"Ru1–Ru(s)": [2.4, 2.59, 2.77], "C2–Ru(s)": [2.4, 2.44], "C4–Ru(s)": [2.18], "C6–Ru(s)": [2.27], "H9–Ru(s)": [1.94], "C14–Ru(s)": [2.18], "C16–Ru(s)": [2.14, 2.24, 2.32], "O17–Ru(s)": [2.26]}, "own_bonds_Å": {"C2–C4": 1.45, "C4–C6": 1.43, "C6–C8": 1.52, "C8–H9": 1.15, "C8–C11": 1.53, "C2–C14": 1.44, "C11–C14": 1.51, "Ru1–C16": 1.93, "C16–O17": 1.25}, "bader_charge_e": -0.83, "bader_charges_e": {"Ru1": 0.17, "C2": -0.17, "C4": -0.1, "C6": -0.12, "C8": 0.03, "C11": 0.06, "C14": -0.11, "C16": 0.4, "O17": -1.08}, "work_function_eV": {"clean": 5.3, "with_it": 4.2}, "d_band_centre_of_the_bonded_atoms_when_clean_eV": -1.46, "largest_move_of_a_slab_atom_Å": 0.19, "wavenumbers_cm-1": "73i 74 90 104 116 133 178 204 225 232 257 272 354 369 400 488 507 516 538 701 779 788 816 845 877 905 923 969 1006 1043 1071 1092 1094 1184 1227 1257 1308 1318 1363 1390 1404 1413 1465 2415 2672 2743 2871 2925 2951 3040 3042", "structure_Å": "Ru1 0.00 0.00 2.04; C2 -4.74 -2.10 2.01; H3 -5.79 -1.72 2.11; C4 -3.68 -1.13 2.22; H5 -3.94 -0.13 2.55; C6 -2.33 -1.60 2.34; H7 -1.68 -0.85 2.86; C8 -2.04 -3.04 2.69; H9 -1.41 -3.62 1.92; H10 -1.32 -3.07 3.53; C11 -3.28 -3.86 3.05; H12 -3.52 -3.68 4.12; H13 -3.07 -4.94 2.96; C14 -4.51 -3.50 2.24; H15 -5.39 -4.10 2.49; C16 -0.29 1.86 1.62; O17 -0.29 2.97 2.21; Ru(s) 1.14 1.19 0.04; Ru(s) -1.60 1.15 0.09; Ru(s) -0.25 -1.18 -0.04; Ru(s) -4.35 -3.53 0.07; Ru(s) -5.70 -1.19 0.01; Ru(s) -2.91 -1.19 0.18; Ru(s) -1.58 -3.54 -0.01; Ru(s) -0.26 3.54 0.02"}}, "doubts": ["Some of these results are doubtful; see the notes after them."], "notes_on_the_results": {"doubts": ["Ru(chd)(CO)* has a ring that lies on the slab, and holds its Ru by only one carbon, so it's well on the way to splitting."]}, "run_times": ["a search for a fragment's poses with the learned potential PET-MAD (81 atoms): 248 s on 16 vCPUs (AMD EPYC).", "a search for a step's saddles with the learned potential PET-MAD, 2 runs (81 atoms): 2,768 to 3,225 s each on 16 vCPUs (AMD EPYC).", "rev-vdW-DF2 search for a saddle and its ends in our DFT code, with the learned potential PET-MAD choosing the steps (81 atoms): 631 s on 16 vCPUs (AMD EPYC).", "rev-vdW-DF2 relaxation of a slab in our DFT code (64 atoms): 29 s on 16 vCPUs (AMD EPYC).", "rev-vdW-DF2 single point on a slab in our DFT code, with a search for lower electronic states, 3 runs (64 to 81 atoms): 18 to 319 s each on 16 vCPUs (AMD EPYC).", "r²SCAN+rVV10 single point on a slab in our DFT code, with a search for lower electronic states, 2 runs (64 to 81 atoms): 115 to 150 s each on 16 vCPUs (AMD EPYC).", "optB88-vdW single point on a slab in our DFT code, with a search for lower electronic states, 2 runs (64 to 81 atoms): 35 to 56 s each on 16 vCPUs (AMD EPYC).", "RPBE single point on a slab in our DFT code, with a search for lower electronic states, 2 runs (64 to 81 atoms): 31 to 52 s each on 16 vCPUs (AMD EPYC).", "searches for saddles and their ends with a learned potential, and not DFT (81 atoms): 29 s on one shared H100.", "rev-vdW-DF2 force constants of an adsorbate by finite differences in our DFT code, 3 runs (81 atoms): 405 to 565 s each on 16 vCPUs (AMD EPYC)."]}